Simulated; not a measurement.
{"formula": "K(IF5)2(HF2)", "space_group": "I4/mcm", "property": "lattice thermal conductivity", "of": {"temperature_K": 300}, "method": {"name": "harmonic phonons by finite displacements in r²SCAN", "program": "Our DFT code for the forces and phonopy 4.13 for the interpolation, with our own scripts for the force constants and sums", "known_error": "In our tests of r²SCAN, 11 of 136 crystals with a measured structure had an imaginary mode, and in 7 crystals whose lowest mode was at 20i to 73i cm⁻¹, VASP's lay within 9 cm⁻¹ of it."}, "notes": ["Wavevectors q are in the reciprocal axes of the conventional cell.", "The values leave out spin–orbit coupling.", "The remaining notes are on the crystal's structure and ground state.", "The gap of a halide in r²SCAN is typically 25 to 35% too narrow, by our tests.", "With spin–orbit coupling a gap in r²SCAN is usually too narrow, so it needn't be nearer the real one than the gap without."], "caution": "Some of these results are doubtful; see the notes after them.", "values": {"conductivity_W_per_m_K": null}, "structure": {"cell": {"a": 9.812, "c": 10.586}, "sites": [["K", "4a", 0, 0, 0.25], ["H", "4b", 0, 0.5, 0.25], ["I", "8h", 0.157, 0.657, 0], ["F", "8g", 0, 0.5, 0.1422], ["F", "8h", 0.2907, 0.7907, 0], ["F", "32m", 0.0834, 0.2215, 0.3749]], "relaxed_in": "r²SCAN", "starting_structure": "a measured one from the Crystallography Open Database"}, "ground_state": {"method": "r²SCAN", "program": "our DFT code", "energy_above_hull_meV_per_atom": 0, "magnetic_order": "none"}, "notes_on_the_results": {"notes": ["No conductivity was calculated, since the Boltzmann equation needs every phonon to be real.", "There are imaginary modes at 3 of the 4 wavevectors that were calculated. The lowest calculated mode is 65i cm⁻¹ at the zone-boundary point q = (0, 0, 1). It has 97% of its kinetic energy on F, and moves the atoms mostly along c. F moves furthest. So the crystal would distort at 0 K, unless zero-point motion prevents it. Heat can make such a structure stable, which harmonic phonons can't show."]}, "run_times": {"this_property": ["Our DFT code, r²SCAN single point (32 atoms, 32 k-points): 23 s on 4 vCPUs (AMD EPYC).", "Our DFT code, r²SCAN single point, 62 runs: from 9 s (32 atoms, 32 k-points) to 44 s (64 atoms, 16 k-points) on 16 vCPUs, summing to 25 min.", "Our DFT code, r²SCAN DFPT permittivity and Born charges with their ground state (32 atoms, 3×3×3 k-mesh, further k-points of its own for the field's response): 19 s on 16 vCPUs (AMD EPYC).", "phonopy, phonon spectrum and thermal properties from given force constants (32 atoms): 6 s on 4 vCPUs (AMD EPYC).", "phonopy, phonon density of states from given force constants (32 atoms): 3 s on 4 vCPUs (AMD EPYC).", "Together these used 6.8 vCPU-hours."]}}